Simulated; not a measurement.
{"formula": "BaCa(CO3)2", "space_group": "C2/c", "property": "spin–orbit splittings at the band edges", "method": {"name": "r²SCAN with spin–orbit coupling", "program": "dft", "known_error": "In our tests on 11 semiconductors with no atom heavier than tellurium, r²SCAN's split-off energies were typically 5% under the measured ones (in Carrier and Wei, arXiv:cond-mat/0403409), while its gaps are usually too narrow, and its spin splittings have had only one test against measurement (Sakano et al., arXiv:1205.3005)."}, "notes": ["The bands, and so the gap, were made self-consistent with spin–orbit coupling, with no atom moved.", "The crystal has an inversion, which with time reversal keeps every level twofold, so no band's spins are split.", "Coordinates of k are in the reciprocal axes of the conventional cell.", "The remaining notes are on the crystal's structure and ground state.", "The gap in r²SCAN is typically 20 to 30% too narrow, by our tests."], "caution": "The crystal's structure or ground state is in some doubt; see the notes after the results.", "structure": {"cell": {"a": 8.407, "b": 10.066, "c": 6.781, "beta": 110.21}, "sites": [["Ba", "4e", 0, 0.145, 0.25], ["Ca", "4e", 0, 0.5958, 0.25], ["C", "8f", 0.2425, 0.3803, 0.2677], ["O", "8f", 0.0987, 0.3829, 0.116], ["O", "8f", 0.1714, 0.2274, 0.6838], ["O", "8f", 0.2078, 0.0135, 0.6215]], "relaxed_in": "r²SCAN", "starting_structure": "a calculated one from the Alexandria database"}, "values": {"r²SCAN_gap_without_the_coupling_eV": 5.42, "r²SCAN_gap_with_the_coupling_eV": 5.42, "valence_top_at": "zone-boundary point k = (0, 1, 0)", "conduction_bottom_at": "near k = (0.61, 0, −0.49)", "valence_spin_splitting_meV": 0, "valence_spin_splitting_coefficient_α_eV_Å": 0, "conduction_spin_splitting_meV": 0, "conduction_spin_splitting_coefficient_α_eV_Å": 0}, "ground_state": {"method": "r²SCAN", "program": "dft", "energy_above_hull_meV_per_atom": 10, "magnetic_order": "none"}, "notes_on_the_results": {"notes": ["Without the coupling, neither edge is a threefold level that lies clear of the other bands, so no split-off energy is given.", "The remaining notes are on the crystal's structure and ground state.", "The crystal lies 10 meV per atom above another structure of this formula, one from the Materials Project in space group P2_1/m."]}, "run_times": {"this_property": ["r²SCAN+SOC single point with band energies (20 atoms, 45 k-points, with a search for the band edges over many further k-points): 22 s on 16 vCPUs (AMD EPYC)."]}}